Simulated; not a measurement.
{"formula": "TmScGe2O7", "space_group": "C2", "property": "refractive index and optical absorption", "method": {"name": "r²SCAN by independent particles, moved to HSE06's gap, without excitons, local fields, phonons or spin–orbit coupling", "program": "our DFT code", "known_error": "We have no test with 4f electrons held in the core, and in our tests on 54 other crystals with direct gaps over 1.2 eV, it missed the refractive index measured below the gap by 3% on average."}, "notes": ["The 4f electrons of Tm are held in the core, so every transition from or to them is missing, and the real crystal can absorb light below these onsets.", "The remaining notes are on the crystal's structure and ground state.", "Tm is calculated as trivalent, with its 4f electrons held in the core, so their moment and levels are left out. Its PAW file is pslibrary's, regenerated with an added f projector that was set by agreement with VASP.", "Tm's empty 4f level may really lie below the conduction band, and narrow the gap.", "The gap in r²SCAN is usually too narrow, unless a real 4f level lies inside it."], "values": {"refractive_index_at_long_wavelengths": 1.8, "electronic_permittivity": 3.23, "refractive_index_at_589_nm": 1.82, "refractive_index_at_589_nm_by_polarisation": {"at 5° from c": 1.8, "along b": 1.83, "nearly perpendicular to the bc plane": 1.84}, "birefringence_at_long_wavelengths": 0.034, "birefringence_at_589_nm": 0.035, "abbe_number": 50, "onset_of_direct_absorption_at_1_per_μm_eV": 6.04, "onset_above_band_gap_eV": 0.06, "onset_of_direct_absorption_at_10_per_μm_eV": 6.79, "direct_absorption_at_589_nm_per_μm": 0, "efficiency_of_an_ideal_solar_cell_0.5_μm_thick_by_direct_absorption_percent": 0.0}, "structure": {"cell": {"a": 6.745, "b": 8.794, "c": 4.895, "beta": 101.86}, "sites": [["Tm", "2a", 0, 0, 0], ["Sc", "2a", 0, 0.6124, 0], ["Ge", "4c", 0.23, 0.2964, 0.4107], ["O", "2b", 0, 0.2446, 0.5], ["O", "4c", 0.0985, 0.8038, 0.2698], ["O", "4c", 0.2199, 0.4629, 0.2137], ["O", "4c", 0.2429, 0.6377, 0.795]], "relaxed_in": "r²SCAN", "starting_structure": "a calculated one from the Alexandria database"}, "ground_state": {"method": "r²SCAN", "program": "our DFT code", "energy_above_hull_meV_per_atom": 15, "magnetic_order_without_4f_moments": "none"}, "notes_on_the_results": {"notes": ["Every transition is moved up by 1.14 eV, which makes the least direct gap 5.98 eV, as in HSE06. That is also its band gap.", "The transition across r²SCAN's least direct gap, at Γ, is allowed: its Kane energy 2|p|²/m is 1.89 eV, as a mean over polarisations.", "Some polarisation reaches 1 per μm at 5.99 eV, and at 6.55 eV all of them do, a spread of 0.56 eV. The first polarisation lies at 37° from a and the last along b, 90° apart.", "Up to 13 eV, the mean ε₂, smoothed by 0.1 eV, has peaks of 3.6 at 7.9 eV, 4.0 at 9.4 eV and 3.9 at 11.0 eV.", "The onsets share the error of HSE06's gap. In our tests on crystals other than halides to which it gave 4 to 6 eV, HSE06 missed 14 measured band gaps by 0.4 eV on average, nearly always too narrow, and 28 edges of absorption by as much, either way."]}, "run_times": {"this_property": ["Our DFT code, HSE06 single point with band energies (11 atoms, 36 k-points, bands at 5 k-points): 41 s on 16 vCPUs (Intel Xeon).", "Our DFT code, r²SCAN single point with independent-particle optics (11 atoms, 135 k-points, 88 bands, k·p interpolation between the k-points): 76 s on 4 vCPUs (Intel Xeon).", "Our DFT code, r²SCAN single point with independent-particle optics (11 atoms, 135 k-points, 1 k-point for the optics, 31 empty bands): 38 s on 4 vCPUs (Intel Xeon).", "Together these used 19 vCPU-minutes."]}}